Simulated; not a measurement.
{"formula": "V3Ge", "space_group": "Pm-3n", "property": "relaxed structure and ground state", "method": {"name": "revPBE", "program": "dft", "in_general": "The crystal is relaxed with density functional theory in a plane-wave PAW code, using revPBE, a GGA functional, with spin. DFT starts from a learned potential's guess (PET-MAD or PET-OMat) where that lies near the starting structure, and from the starting structure too where the guess goes far. A few collinear magnetic orders are tried wherever a moment survives, and the relaxation keeps the starting symmetry unless such an order lowers it. All this is at 0 K, for perfectly ordered crystals, without zero-point energy, spin–orbit coupling, a Hubbard U or long-range dispersion forces."}, "structure": {"cell": {"a": 4.789}, "sites": [["V", "6c", 0.25, 0, 0.5], ["Ge", "2a", 0, 0, 0]], "relaxed_in": "revPBE", "starting_structure": "a measured one from the Crystallography Open Database", "before_relaxation": {"space_group": "Pm-3n", "cell": {"a": 4.775}, "sites": [["V", "6c", 0.25, 0, 0.5], ["Ge", "2a", 0, 0, 0]]}}, "values": {"volume_Å3_per_atom": 13.73, "density_g_per_cm3": 6.82, "formation_energy_eV_per_atom": -0.322, "band_gap_eV": 0.0, "magnetic_order": "none"}, "measured": ["Measured at an unlisted temperature: a = 4.775 Å (Soviet Physics - Solid State (New York) 20, 2090, 1978; COD 1538974). The relaxed volume is 0.9% larger."], "notes_on_the_results": {"notes": ["Relaxed V₃Ge: space group Pm-3n, 8 atoms in the primitive cell, 13.73 Å³ per atom, 6.82 g/cm³", "Neighbours: V has 10 V (2 at 2.39 and 8 at 2.93 Å) and 4 Ge at 2.68 Å. Ge has 12 V at 2.68 Å [icosahedron].", "Formation energy: −0.322 eV per atom, from bcc V (space group Im-3m) and Ge (space group Fd-3m).", "Magnetism: no moments. No lower state came from starting with parallel or opposed spins. The first, coarse run had moments, which died in the relaxation.", "Band gap (revPBE): none, so it is a metal. The density of states at the Fermi level, averaged over about 0.1 eV, is 1.80 per eV per atom."]}, "run_times": {"this_calculation": ["revPBE single point, 10 runs: from 3 s (8 atoms, 500 k-points, light settings) to 1.8 min (16 atoms, 250 k-points, spin-polarised, light settings) on 4 vCPUs (Intel Xeon), summing to 4.6 min.", "revPBE single point, 2 runs (16 atoms, spin-polarised, light settings): 12 s (6×6×6 k-mesh) and 13 s (250 k-points) on 16 vCPUs (AMD EPYC).", "revPBE relaxation, 2 runs (8 atoms, 500 k-points, spin-polarised, 4 steps): 47 s each on 4 vCPUs (Intel Xeon).", "revPBE single point with band energies, 2 runs (8 atoms, 500 k-points, bands at 85 k-points): 9 to 15 s each on 4 vCPUs (Intel Xeon).", "Together these used 33 vCPU-minutes."]}}